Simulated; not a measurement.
{"formula": "Ba2AgO2Br", "space_group": "R-3m", "property": "Bader charges", "method": {"name": "r²SCAN+rVV10, with Bader's analysis of the density", "program": "our DFT code", "known_error": "In our tests on over 100 crystals, our DFT code's and VASP's mean charges of an element differed by 0.01 e in the median, and by about 0.3 e at most, in perchlorates, where our DFT code's match a calculation with all the electrons."}, "notes": ["A Bader charge is not an oxidation state: in a salt it's usually smaller, and in an alloy it also counts how the atoms share the space.", "Our own script averages the atoms' charges, and gives any maximum of the density on a bond between two like atoms of a non-metal or metalloid to those atoms.", "The remaining notes are on the crystal's structure and ground state.", "r²SCAN+rVV10 puts Cu's and Ag's filled d levels too high, so such a compound's gap is typically 0.8 to 1.5 eV too narrow, and can close."], "structure": {"cell": {"a": 4.253, "c": 30.577}, "sites": [["Ag", "3a", 0, 0, 0], ["Ba", "6c", 0, 0, 0.2447], ["O", "6c", 0, 0, 0.066], ["Br", "3b", 0, 0, 0.5]], "relaxed_in": "r²SCAN+rVV10", "starting_structure": "a calculated one, made by putting other elements into a structure from the Materials Project or the Crystallography Open Database and relaxing it with the learned potential PET-OMat"}, "values": {"mean_charges_e": {"Ag": 0.34, "Ba": 1.52, "O": -1.29, "Br": -0.8}, "mean_basin_volumes_Å3": {"Ag": 32.0, "Ba": 27.1, "O": 17.3, "Br": 38.9}}, "ground_state": {"method": "r²SCAN+rVV10", "program": "our DFT code", "energy_above_hull_meV_per_atom": 27, "magnetic_order": "none"}, "run_times": {"this_property": ["Our DFT code, r²SCAN+rVV10 single point with Bader charges (6 atoms, 338 k-points): 23 s on 4 vCPUs (Intel Xeon)."]}}